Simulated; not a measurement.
{"formula": "Y5Cu4Al", "space_group": "P4/mmm", "property": "plasma frequency and Fermi velocity", "method": {"name": "r²SCAN", "program": "The DFT code and BoltzTraP2 26.3.1", "known_error": "In our tests on 28 metals, its plasma frequencies missed the measured ones by 13% in the median and were mostly too high, most of all in the magnets Fe and FeSn, at 1.7 and 2.6 times the measured."}, "notes": ["BoltzTraP2 interpolated the bands from 264 irreducible k-points. The sums over the Fermi surface are at 300 K, without spin–orbit coupling. The plasma frequency is Drude's, unscreened. All electrons are taken to have one mean free path λ, which isn't calculated. Correlations that make electrons heavier are left out."], "values": {"plasma_frequency_eV": 3.87, "rms_fermi_velocity_1e5_m_per_s": 4.32, "resistivity_times_mean_free_path_1e-16_ohm_m2": 15.7, "lowest_plasma_frequency_eV": 3.12, "highest_plasma_frequency_eV": 4.19, "resistivity_times_mean_free_path_along_best_axis_1e-16_ohm_m2": 13.6, "resistivity_times_mean_free_path_along_worst_axis_1e-16_ohm_m2": 22.4}, "structure": {"cell": {"a": 3.474, "c": 17.68}, "sites": [["Y", "1a", 0, 0, 0], ["Y", "2g", 0, 0, 0.196], ["Y", "2g", 0, 0, 0.3912], ["Cu", "2h", 0.5, 0.5, 0.0965], ["Cu", "2h", 0.5, 0.5, 0.2953], ["Al", "1d", 0.5, 0.5, 0.5]], "relaxed_in": "r²SCAN", "starting_structure": "a calculated one from the Alexandria database"}, "ground_state": {"method": "r²SCAN", "program": "dft", "energy_above_hull_meV_per_atom": 28, "magnetic_order": "none"}, "notes_on_the_results": {"notes": ["The plasma frequency is 4.19 eV in the ab plane and 3.12 along c, with a root mean square of 3.87. On their own k-mesh, these sums have 0.65 states per eV and atom at the Fermi level.", "The resistivity times λ is 13.6 × 10⁻¹⁶ Ω m² in the ab plane and 22.4 along c, with a harmonic mean of 15.7."]}, "run_times": {"this_property": ["r²SCAN single point with band energies (10 atoms, 256 k-points, bands at 56 k-points): 26 s on 4 vCPUs (AMD EPYC).", "r²SCAN single point with band energies, 4 runs (10 atoms, 256 k-points): from 10 s (bands at 120 k-points) to 19 s (bands at 320 k-points) on 16 vCPUs (AMD EPYC), summing to 56 s.", "BoltzTraP2, band interpolation and Boltzmann transport, 3 runs (10 atoms): from 3 s (8 bands, 56 irreducible k-points) to 5 s (8 bands, 264 irreducible k-points) on 4 vCPUs (AMD EPYC), summing to 13 s.", "Together these used 18 vCPU-minutes."]}}